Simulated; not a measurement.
{"material": "amorphous Ga₉₅In₅ oxide", "nominal_atomic_percent": {"Ga": 38.0, "In": 2.0, "O": 60.0}, "how_its_cells_were_made": "The learned potential PET-MAD-S 1.6 cooled 6 melts of about 100 atoms (starting temperature 2800 to 3300 K) at 61 to 72 K/ps, with its pressure corrected to DFT's, to 45% of their starting temperature, and then to 300 K in a few ps. VASP, in r²SCAN+rVV10 without spin, then relaxed each glass's atoms and volume at 0 K. Springs kept the hot anions from pairing. So fast a quench leaves more disorder than a real glass has, and the composition may really crystallise or unmix.", "cell": "Number 4 of 6. One cell's values scatter about the glass's.", "atoms_in_the_cell": {"Ga": 38, "In": 2, "O": 60}, "structure": {"method": "A learned potential's quench, last relaxed in r²SCAN+rVV10 by our DFT code.", "cubic_cell_side_angstrom": 10.587, "positions_angstrom": {"Ga": [[9.61, 10.14, 10.32], [0.01, 1.26, 7.69], [7.69, 10.17, 7.49], [5.93, 2.87, 9.46], [4.04, 4.12, 5.62], [1.45, 6.91, 8.81], [2.16, 10.33, 5.17], [3.02, 8.56, 0.29], [7.06, 5.74, 6.66], [7.96, 8.61, 4.75], [8.21, 2.11, 0.31], [7.24, 10.09, 2.06], [0.21, 8.69, 6.3], [2.47, 10.0, 8.3], [10.35, 4.4, 0.58], [5.47, 0.05, 10.0], [3.99, 1.91, 3.81], [5.0, 5.7, 0.8], [10.34, 6.56, 3.74], [6.15, 7.77, 9.18], [5.71, 6.26, 3.98], [8.13, 2.77, 7.28], [2.17, 5.75, 1.58], [8.81, 3.55, 3.38], [6.9, 0.89, 4.95], [10.04, 0.97, 4.75], [4.15, 6.2, 7.46], [4.33, 1.52, 6.98], [10.46, 7.22, 0.5], [6.24, 3.54, 2.91], [2.78, 7.13, 4.5], [10.33, 4.79, 6.79], [1.64, 0.1, 2.16], [2.25, 3.78, 8.41], [1.21, 1.73, 10.54], [3.61, 3.1, 0.99], [1.11, 3.82, 3.89], [9.05, 7.5, 8.42]], "In": [[7.93, 6.63, 1.73], [4.65, 9.42, 2.86]], "O": [[4.92, 1.48, 8.69], [1.63, 6.56, 3.2], [9.91, 7.58, 2.17], [7.38, 2.73, 4.24], [8.51, 0.31, 1.03], [8.46, 4.52, 6.67], [7.4, 6.84, 8.12], [9.2, 0.54, 8.79], [6.34, 6.87, 0.16], [3.38, 5.93, 5.76], [10.43, 6.38, 7.9], [4.94, 4.06, 10.4], [6.22, 5.48, 2.31], [0.88, 0.2, 3.79], [0.45, 5.12, 5.11], [1.84, 8.51, 5.19], [0.53, 3.51, 7.85], [6.67, 9.57, 8.96], [6.84, 9.58, 5.89], [5.32, 4.51, 4.37], [2.39, 1.68, 1.5], [6.39, 1.55, 0.12], [6.99, 6.81, 5.17], [1.32, 8.14, 10.24], [3.23, 0.06, 6.73], [1.06, 5.71, 0.01], [3.62, 4.71, 1.89], [7.09, 1.31, 6.86], [9.17, 8.94, 7.29], [0.59, 0.05, 0.59], [8.92, 5.38, 3.33], [1.49, 8.5, 7.75], [7.88, 3.3, 1.73], [2.75, 3.2, 4.42], [0.51, 0.03, 6.23], [10.3, 2.6, 3.83], [5.46, 4.93, 7.12], [3.64, 9.88, 9.74], [6.13, 0.26, 3.34], [4.87, 2.47, 2.31], [5.68, 9.62, 1.01], [4.43, 7.56, 3.75], [10.09, 2.65, 0.09], [9.14, 5.74, 0.26], [8.56, 0.02, 4.35], [0.85, 4.35, 2.13], [1.46, 0.95, 8.77], [3.4, 3.16, 7.1], [9.6, 2.06, 6.38], [7.71, 3.11, 9.07], [9.25, 8.33, 10.08], [9.71, 7.82, 5.0], [2.76, 9.25, 1.95], [3.43, 0.2, 3.92], [4.54, 7.68, 8.35], [2.65, 5.6, 8.37], [7.34, 8.39, 2.93], [2.35, 3.17, 10.11], [5.06, 1.93, 5.35], [3.55, 6.88, 0.71]]}}, "density": {"method": "The volume that VASP's r²SCAN+rVV10 gave after the learned potential's quench.", "known_error": "It was 4% from the measured density (root mean square) in 45 oxide glasses and dense films.", "g_per_cm3": 5.37}, "thermal_conductivity": {"method": "Calculated by the harmonic theory of Allen and Feldman, in r²SCAN+rVV10 without spin, by our plane-wave PAW DFT code. That relaxed the cell's atoms again at its volume, to 0.003 eV/Å, and found its force constants by perturbation theory, at 500 eV and Γ. They were interpolated to 4×4×4 wavevectors, with the long-ranged forces of the Born charges. A mode's diffusivity sums its couplings to the others by the heat flux, and we gave that sum's delta function a Gaussian's standard deviation of 1.1 meV, which is four spacings of the lower half of the modes. The modes have Bose–Einstein statistics, and the structure is frozen at every temperature. Anharmonicity, the long free paths of sound waves, any electrons' heat and a film's interfaces are left out.", "known_error": "It usually reads low, and it failed its check on films. For about 55 bulk oxide glasses at room temperature, it gave a median 0.8 of the measured value, and 0.65 to 1.1 for eight in ten. About a quarter of those were measured as diffusivities, which we multiplied by our own heat capacities. For 19 oxide and nitride films the median was 0.8 too, but that range was 0.5 to 1.6, and it predicted the changes between one laboratory's films no better than assuming none. In–Zn and In–Ga–Zn oxides read 0.45 to 0.75, and no oxide of Hf or Zr could be checked. Other temperatures are nearly unchecked, and the cold values can be much lower still, as Si₃N₄'s was at 100 K.", "at_300_k_w_per_m_k": 0.901, "along_x_y_and_z_at_300_k_w_per_m_k": [0.95, 0.863, 0.889], "by_temperature_w_per_m_k": {"100 K": 0.491, "150 K": 0.66, "200 K": 0.771, "250 K": 0.847, "300 K": 0.901, "400 K": 0.967, "500 K": 1.0, "600 K": 1.03}}, "dielectric_response": {"method": "Perturbation theory in r²SCAN+rVV10 by our DFT code, on a shifted 2×2×2 mesh, with the ions' part from the harmonic modes at Γ. One soft mode can dominate that part in a cell.", "known_error": "These weren't themselves checked against measurements. In 356 oxide cells both constants were a median 2% above those of a method in VASP, whose static constant erred by about 25% against measured oxides. That one was 1.6 to 1.8 times too high for five of nine films with much La or Zr, and only 0.4 to 0.6 of the four highest measured constants, those of Nb₂O₅, SrTa₂O₆, LaLuO₃ and a bismuth borate.", "electronic_dielectric_constant": 3.66, "static_dielectric_constant": 11.8, "mean_born_charges_e": {"Ga": 2.96, "In": 3.26, "O": -1.99}}, "run_times": ["r²SCAN+rVV10 relaxation, perturbation theory with a field and Allen–Feldman sums in our DFT code (100 atoms): 550 s on 16 vCPUs (AMD EPYC)."]}